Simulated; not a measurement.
{"material": "I4/mcm Co₂B(110) on Im-3m Fe(111)", "family": "joints between two conductors", "design": {"substrate": "Fe", "film": "Co2B", "fit": 1}, "method": "One abrupt interface between two stoichiometric slabs in vacuum, at 0 K, with the film strained to the substrate. Indices are on the axes of each space group's standard setting. Each crystal was relaxed beforehand in r²SCAN+rVV10 in VASP. The learned potential PET-MAD ranked its faces and endings, and with D3 chose the arrangement, and but for magnetic metals and some other magnets set the film's thinning and inner displacements and each slab's far face, which DFT holds as they are. r²SCAN+rVV10 in our DFT code (PAW, 480 eV, dipole correction) relaxed up to 6 Å on each side of the interface, and the same atoms of each slab alone, for up to three pairs of endings. The values are those of the pair with the highest work of separation less the cost of its two cuts, which is the potential's less what the bare slabs gain in DFT.", "check_against_measurements": {"summary": "The works were compared with published values for 30 pairs. The 6 pairs of solid elements, whose values rest on estimated surface energies, were 0.27 J/m² off (root mean square), but the 24 of a metal on a carbide, nitride or boride, mostly measured as liquid drops and then raised by 28% (the median by which the solid metals' calculated surface energies exceed their liquids' measured surface tensions), were 1.3 J/m² too high on average, and their differences hardly beat predicting none (1.15 against 1.26 J/m²). The work functions of 41 faces, nearly all of elements, were 0.31 eV off, and 0.11 eV too low on average. Works between other compounds, and the distance, are unchecked. About a fifth of the library was added after this comparison: most of its magnets, ordered alloys and semimetals, every crystal of over 24 atoms, and those with Pr, Nd or a noble gas.", "properties": {"work of separation": {"bar": "missed, with an error in a change of 1.18 J/m², against a bar of 0.45 and 1.44 for predicting no change", "least_change_taken_as_resolved": "1.45 J/m²"}, "contact potential": {"bar": "missed, with an error in a change of 0.41 eV, against a bar of 0.30 and 0.82 for predicting no change", "least_change_taken_as_resolved": "0.45 eV"}}}, "warnings": ["Nothing tests how far the two crystals would react in time, or whether this interface could be grown. Other faces, endings or oxygen contents can give very different values."], "substrate": {"formula": "Fe", "space_group": "Im-3m", "lattice_lengths_A": [2.855, 2.855, 2.855], "face": "(111)", "cells_in_the_ending": 1, "outer_planes_before_relaxing": "Fe, Fe at 0.8 Å, Fe at 1.6 Å, Fe at 2.5 Å", "bare_work_function_eV": 3.84}, "film": {"formula": "Co2B", "space_group": "I4/mcm", "lattice_lengths_A": [4.914, 4.914, 4.244], "face": "(110)", "cells_in_the_ending": 1, "outer_planes_before_relaxing": "Co₂, Co at 1.2 Å, B₂ at 1.7 Å, Co at 2.3 Å", "on_the_relaxed_bare_face": "each element's outermost atom lies at a depth of 0.0 Å for Co and 1.7 Å for B", "note": "The lattice lengths are the unstrained crystal's, and the bare levels the strained film's.", "bare_work_function_eV": 5.19}, "fit": "1 cell of Co₂B(110) on 1 of Fe(111), with [1-11] along [10-1], in 14.1 Å² and 38 atoms; the film is strained by +0.6% and −4.9% in the plane and +2.3% along its normal", "values": {"work_of_separation_J_per_m2": 6.38, "shortest_distance_across_A": 2.28, "contact_potential_eV": 1.34}, "standard_errors": {"work_of_separation_J_per_m2": 0.12, "contact_potential_eV": 0.4, "shortest_distance_across_A": 0.09}, "definitions": {"work_of_separation_J_per_m2": "The energy to part the interface into two relaxed slabs, with the film still strained.", "shortest_distance_across_A": "The shortest distance between an atom of the substrate and one of the film.", "contact_potential_eV": "The film's work function less the substrate's, on the bare faces that join.", "standard_errors": "Rough allowances for tied endings, a field in a slab, charge in r²SCAN's bands or a semimetal's gap on the k-mesh. They aren't statistical, and leave out the method's own error."}, "search": ["the learned potential PET-MAD, with D3's dispersion, relaxed 32 placings of 2 pairs of endings, and has a work of separation of 6.23 J/m² for this one", "Co₂B ends, before relaxing and in one cell of its face, in Co₂, Co at 1.2 Å, B₂ at 1.7 Å, Co at 2.3 Å", "the potential has no spin, and was given Cr in place of Fe and Ni in place of Co", "in the search, ferromagnetic Fe kept its bulk's structure throughout", "in the search, ferromagnetic Co₂B kept its bulk's structure throughout"], "other_endings": ["in the same DFT with Co₂B ending in Co, B₂ at 0.6 Å, Co at 1.1 Å, Co₂ at 2.3 Å, which ranks 0.44 J/m² behind: contact potential +0.54 eV and work of separation 6.14 J/m², with a bare work function of 4.38 eV for Co₂B and B–Fe nearest across (its joined cell's furthest atom, of Fe, moved 0.16 Å)", "another pair of endings ties with the first, in this ranking or in the potential's alone, so its values could have come first"], "bonding": "shortest distance across 2.28 Å (Co–Fe, the film's atom first); contacts within 1.17 times their covalent radii and 0.7 Å of both atoms' shortest: Co–Fe 85.0 per nm² at 2.28–2.96 Å", "structure": {"cell_A": [[4.038, 0.0, 0.0], [-2.019, 3.497, 0.0], [0.0, 0.0, 38.4]], "symbols": "Fe Fe Fe Fe Fe Fe Fe Fe Fe Fe Fe Fe Fe Fe Co B B Co Co Co Co B B Co Co Co Co B B Co Co Co Co B B Co Co Co", "substrate_atoms": 14, "positions_from_the_learned_potential_A": [[-0.0, 2.33, 6.67], [-0.0, 0.0, 7.49], [2.02, 1.17, 8.32], [-0.0, 2.33, 9.14], [0.0, 0.0, 9.97], [2.02, 1.17, 10.79], [-0.0, 2.33, 11.61], [4.04, 0.0, 12.44], [2.02, 1.17, 13.26], [0.0, 2.33, 14.09], [-0.0, 0.0, 14.91], [2.02, 1.17, 15.73], [0.0, 2.33, 16.56], [0.0, 0.0, 17.38], [4.03, 0.0, 31.73], [1.0, 1.75, 31.15], [2.01, 0.0, 31.15], [3.02, 1.75, 30.57], [1.01, 0.59, 29.37], [0.99, 2.91, 29.37], [3.02, 1.75, 28.18], [2.01, 0.0, 27.6], [1.0, 1.75, 27.6], [4.03, 0.0, 27.02], [0.01, 2.34, 25.82], [2.0, 1.16, 25.82], [4.03, 0.0, 24.62], [1.0, 1.75, 24.04], [2.01, 0.0, 24.04], [3.02, 1.75, 23.46], [1.01, 0.59, 22.26], [0.99, 2.91, 22.26], [3.02, 1.75, 21.07], [2.01, 0.0, 20.49], [1.0, 1.75, 20.49], [4.03, 0.0, 19.91], [0.01, 2.34, 18.71], [2.0, 1.16, 18.71]], "relaxed_positions_A": [[0.0, 2.33, 6.67], [0.0, 0.0, 7.49], [2.02, 1.17, 8.32], [0.0, 2.33, 9.14], [0.0, 0.0, 9.97], [2.02, 1.17, 10.79], [0.0, 2.33, 11.61], [4.04, -0.0, 12.42], [2.02, 1.16, 13.26], [-0.0, 2.33, 14.06], [-0.0, -0.0, 14.91], [2.01, 1.16, 15.78], [-0.0, 2.32, 16.48], [-0.01, -0.01, 17.38], [4.07, 0.02, 31.67], [1.04, 1.77, 31.09], [2.05, 0.02, 31.09], [3.06, 1.77, 30.51], [1.05, 0.61, 29.31], [1.03, 2.92, 29.31], [3.06, 1.77, 28.11], [2.05, 0.02, 27.53], [1.04, 1.77, 27.53], [4.07, 0.02, 26.95], [0.04, 2.35, 25.76], [2.04, 1.18, 25.76], [4.07, 0.02, 24.56], [1.04, 1.77, 23.98], [2.05, 0.02, 23.98], [3.06, 1.76, 23.35], [1.03, 0.59, 22.2], [1.05, 2.94, 22.19], [3.05, 1.76, 21.05], [2.04, 0.05, 20.43], [1.07, 1.73, 20.43], [4.05, 0.0, 19.78], [-0.01, 2.32, 18.76], [2.02, 1.16, 18.3]], "largest_force_eV_per_A": 0.045}, "run_times": ["structure search with the learned potential PET-MAD and D3 (38 atoms): 74 s on 16 vCPUs (Intel Xeon).", "r²SCAN+rVV10 relaxation of a slab in our DFT code, 5 runs (14 to 38 atoms): 148 to 1,994 s each on 16 vCPUs (Intel Xeon).", "r²SCAN+rVV10 single point of a slab in our DFT code, 5 runs (14 to 38 atoms): 57 to 959 s each on 16 vCPUs (Intel Xeon)."]}